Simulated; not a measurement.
{"formula": "Mo5Si3", "space_group": "I4/mcm", "property": "relaxed structure and ground state", "method": {"name": "BLYP", "program": "dft", "in_general": "The crystal is relaxed with density functional theory in a plane-wave PAW code, using BLYP, a GGA functional, with spin. DFT starts from a learned potential's guess (PET-MAD or PET-OMat) where that lies near the starting structure, and from the starting structure too where the guess goes far. A few collinear magnetic orders are tried wherever a moment survives, and the relaxation keeps the starting symmetry unless such an order lowers it. All this is at 0 K, for perfectly ordered crystals, without zero-point energy, spin–orbit coupling, a Hubbard U or long-range dispersion forces."}, "structure": {"cell": {"a": 9.803, "c": 4.999}, "sites": [["Mo", "4b", 0, 0.5, 0.25], ["Mo", "16k", 0.077, 0.2248, 0], ["Si", "4a", 0, 0, 0.25], ["Si", "8h", 0.1668, 0.6668, 0]], "relaxed_in": "BLYP", "starting_structure": "a measured one from the Crystallography Open Database", "before_relaxation": {"space_group": "I4/mcm", "cell": {"a": 9.62, "c": 4.9}, "sites": [["Mo", "4b", 0, 0.5, 0.25], ["Mo", "16k", 0.074, 0.223, 0], ["Si", "4a", 0, 0, 0.25], ["Si", "8h", 0.17, 0.67, 0]]}}, "values": {"volume_Å3_per_atom": 15.01, "density_g_per_cm3": 7.8, "formation_energy_eV_per_atom": -0.183, "band_gap_eV": 0.0, "magnetic_order": "none"}, "measured": ["Measured at an unlisted temperature: a = 9.620 Å and c = 4.900 Å (Acta Chemica Scandinavica 9, 1107, 1955; COD 1537674). The relaxed volume is 5.9% larger. In the measured cell, the relaxed fractional coordinates put every atom within 0.05 Å of its measured place."], "notes_on_the_results": {"notes": ["Relaxed Mo₅Si₃: space group I4/mcm, 16 atoms in the primitive cell, 15.01 Å³ per atom, 7.80 g/cm³", "Neighbours: Mo1 has 10 Mo (2 at 2.50 and 8 at 3.07 Å) and 4 Si at 2.63 Å. Mo2 has 6 Si at 2.57 to 2.85 Å and 9 Mo at 2.75 to 3.29 Å. Si1 has 2 Si at 2.50 Å and 8 Mo at 2.64 Å. Si2 has 10 Mo at 2.57 to 2.85 Å.", "Formation energy: −0.183 eV per atom, from bcc Mo (space group Im-3m) and Si (space group Fd-3m).", "Magnetism: no moments. No lower state came from starting with parallel spins.", "Band gap (BLYP): none, so it is a metal. The density of states at the Fermi level, averaged over about 0.1 eV, is 0.58 per eV per atom."]}, "run_times": {"this_calculation": ["The learned potential PET-MAD, first guess at the structure, which DFT may not use (16 atoms): 11 s on 4 vCPUs (AMD EPYC).", "BLYP single point, 5 runs (16 atoms): from 7 s (45 k-points, spin-polarised) to 15 s (360 k-points) on 4 vCPUs (AMD EPYC), summing to 53 s.", "BLYP relaxation (16 atoms, 160 k-points, 5 steps): 20 s on 4 vCPUs (AMD EPYC).", "BLYP single point with band energies (16 atoms, 180 k-points, bands at 129 k-points): 11 s on 16 vCPUs (AMD EPYC).", "Together these used 8.5 vCPU-minutes."]}}